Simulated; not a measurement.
{"formula": "U2Al3C4", "space_group": "P6_3/mmc", "property": "plasma frequency and Fermi velocity", "method": {"name": "r²SCAN", "program": "The DFT code and BoltzTraP2 26.3.1", "known_error": "In our tests on 28 metals, its plasma frequencies missed the measured ones by 13% in the median and were mostly too high, most of all in the magnets Fe and FeSn, at 1.7 and 2.6 times the measured."}, "notes": ["BoltzTraP2 interpolated the bands from 560 irreducible k-points. The sums over the Fermi surface are at 300 K, without spin–orbit coupling. The plasma frequency is Drude's, unscreened. All electrons are taken to have one mean free path λ, which isn't calculated. Correlations that make electrons heavier are left out.", "In reality an actinide's 5f bands are much changed by spin–orbit coupling and by correlation, which are left out, so these figures are only a rough guide wherever those bands reach the Fermi level.", "These are the figures of the magnetic order that is given, and can change much with that order.", "The remaining notes are on the crystal's structure and ground state.", "A partly filled 5f shell has several states in r²SCAN, and a calculation can end in one that is up to 0.1 eV per atom above the lowest, with another gap and another ranking of the magnetic orders. In our tests, r²SCAN's volumes for metals with moments on uranium ran from 4% too small to 7% too large. In our tests against measurement, r²SCAN bound uranium's carbides too weakly, by 0.05 to 0.3 eV per atom, and most where they have least carbon.", "DFT can miss strong correlation in the 5f bands of uranium, so the real states at the Fermi level may be quite different.", "r²SCAN can give a metal moments that are too large, or that the real one lacks, and can choose the wrong order."], "caution": "The crystal's structure or ground state is in some doubt; see the notes after the results.", "values": {"plasma_frequency_eV": 1.44, "rms_fermi_velocity_1e5_m_per_s": 1.14, "resistivity_times_mean_free_path_1e-16_ohm_m2": 31.0, "lowest_plasma_frequency_eV": 0.43, "highest_plasma_frequency_eV": 1.74, "resistivity_times_mean_free_path_along_best_axis_1e-16_ohm_m2": 21.4, "resistivity_times_mean_free_path_along_worst_axis_1e-16_ohm_m2": 301}, "structure": {"cell": {"a": 3.414, "c": 23.61}, "sites": [["U", "4f", "1/3", "2/3", 0.5635], ["Al", "2c", "1/3", "2/3", 0.25], ["Al", "4e", 0, 0, 0.165], ["C", "2a", 0, 0, 0], ["C", "2b", 0, 0, 0.25], ["C", "4f", "1/3", "2/3", 0.1358]], "relaxed_in": "r²SCAN", "starting_structure": "a calculated one from the Materials Project"}, "ground_state": {"method": "r²SCAN", "program": "dft", "energy_above_hull_meV_per_atom": 20, "magnetic_order": "antiferromagnetic"}, "notes_on_the_results": {"notes": ["The plasma frequency is 1.74 eV in the ab plane and 0.43 along c, with a root mean square of 1.44. On their own k-mesh, these sums have 0.81 states per eV and atom at the Fermi level.", "The resistivity times λ is 21.4 × 10⁻¹⁶ Ω m² in the ab plane and 301 along c, with a harmonic mean of 31.0.", "The remaining notes are on the crystal's structure and ground state.", "The crystal's relaxation began in space group P6_3mc with 18 atoms in the primitive cell, and ended within 0.03 Å of the higher symmetry of space group P6_3/mmc.", "The ground state's moments on uranium are the spins alone, without the orbital moments that spin–orbit coupling brings. The real moments on uranium, and their order, may be quite different, and in many such metals they vanish."]}, "run_times": {"this_property": ["r²SCAN single point with band energies, 7 runs (18 atoms, 675 k-points, spin-polarised): from 75 s (bands at 48 k-points) to 3.2 min (bands at 560 k-points) on 16 vCPUs (AMD EPYC), summing to 14 min.", "BoltzTraP2, band interpolation and Boltzmann transport, 4 runs (18 atoms, 16 bands): from 8 s (48 irreducible k-points) to 13 s (560 irreducible k-points) on 4 vCPUs (AMD EPYC), summing to 37 s.", "Together these used 3.8 vCPU-hours."]}}